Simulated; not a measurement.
{"film": "amorphous In–Sn–Zn oxide (In:Sn:Zn = 3:1:2)", "defect": "one added H", "series": "Added H atoms in amorphous In–Sn–Zn oxide (In:Sn:Zn = 3:1:2), from site to site", "method": "Plane-wave PAW DFT in our DFT code, at the one k-point (¼, ¼, ¼) and at the film's own fixed lattice. r²SCAN found the structures, with the middle of a smooth cutoff at 330 eV in the searches and then at 540 eV. HSE06, DD-PBE0 and HISS are single points at those structures, at 510 eV. DD-PBE0 has 1/ε∞ = 0.251 of exact exchange, by the film's calculated ε∞, and HISS is a double range-separated hybrid. An even number of electrons was relaxed without spin, and then tested for a lower magnetic state in r²SCAN, but in the hybrids only at saddles with a narrow gap. \"HSE06, relaxed\" is no single point, but has each structure converged again in HSE06. At each charge DFT relaxed starting structures about the site, and for a full shell that stayed there a learned potential proposed more. The lowest form at the site was taken, which needn't be the lowest in the cell. Where hops were searched, it then settled, step by step, into any lower minimum that it reaches with its electrons kept, either over less than 0.2 eV or, if that minimum is no hop away, by a way no higher than its lowest hop. Values are for the settled form unless they say otherwise. H was searched throughout one sphere, of radius 3.5 Å about an O, so its forms lie at different places. At +1 it's a hydroxyl. At −1 it was searched as H⁻ on metal, and separately as a hydroxyl beside two electrons that metals trap within 4.2 Å of the H, and a level takes the lower of those in each method unless it says otherwise. That second search mostly began by drawing two metals together as the O between them made way, or by making room for a lone pair on any Sn, Sb or Ge. It had no learned potential, hops or settling, so how fast its form arises is unknown, and charge 0 wasn't started from it. A hop moves an O or H by over 1.5 Å to another site, or changes what an H is bonded to. It keeps any trapped electrons at every minimum and saddle on its way, and in r²SCAN has a barrier back of at least 0.15 eV. Its barrier is r²SCAN's highest saddle over the start, with no zero-point energy or correction for images. Where it has several, those within 0.1 eV of that one were tested too, and some lower ones, as where its prefactor is large. Its rate adds the waiting time over any of them that lengthens the wait by a quarter or more in some method. An untested one may still be the slowest. A rate is along that one way, and counts no time in any minimum but the start. A hop's end may fall further. A single hop may be undone, so these aren't the activation energies of diffusion. Climbing-image nudged elastic bands (NEBs) ran towards the likeliest neighbouring minima. A saddle was sought at each hump, and any that converged was relaxed down both sides, until saddles, or NEBs with no hump, joined the two ends, or a few rounds had run. The lowest hops found are given, with each sort of end in turn. Rates are from harmonic transition-state theory with quantum modes and no thermal expansion, times Skodje and Truhlar's tunnelling factor for a parabolic barrier. A prefactor is one saddle's rate divided by exp(−barrier/kT), so it includes the zero-point energy, which the barrier leaves out. Every method's rate has r²SCAN's prefactor, in which any other mode within 15 cm⁻¹ of zero counts as 15. The modes are the whole cell's, at the lower cutoff. Structures and charges are r²SCAN's. A metal counts as bonded to O and to H within 2.65 and 2.45 Å for In, 2.6 and 2.35 Å for Sn and 2.5 and 2.25 Å for Zn. A bond to O is broken or made if it passes that by 0.15 Å on both sides. Coordinates are in Å from the O, the vacant site, the H or the middle of two H.", "film's_making": "The film is modelled by 6 cubic and periodic cells of 145 atoms, with no surface and no hydrogen of their own. They're fully oxidised (In at +3, Sn at +4, Zn at +2), so no cation dopes them, and they have no carriers. A learned potential cooled each from a melt, at 30 K/ps from 1,900 to 700 K, at no pressure. Its cations began mixed at random, and cells so small can't show whether they would separate. r²SCAN relaxed the cells to zero pressure, though a cube keeps a shear stress, mostly of 1 to 2 GPa, and aged them: it put a vacancy (neutral, and +2) or a proton at each O, or a hydride beside each metal atom, relaxed, undid that and relaxed again, and kept forms that were over 0.04 eV lower with no O–O or metal–metal bond. A wider search can still find lower ones. A sputtered or ALD film isn't made so, and its structure may differ.", "known_errors": "A random sample of defects was repeated, across some tens of amorphous oxides of In or Sn with various other cations. At the same structures, 55 r²SCAN barriers differed in VASP by 0.04 eV (root mean square; 5% of their mean). Against the RPA at the same structures, 227 barriers differed by 14% of their mean in r²SCAN, 8% in HSE06, 7% in DD-PBE0 and 18% in HISS (root mean squares). On average r²SCAN's were 7% lower, and HISS's 7% higher. The following tests are of the same methods in amorphous In–Ga–Zn oxides, and not in this film. At 34 sites r²SCAN's search was repeated with twice the effort and another seed. Of their 50 lowest barriers, 37 stayed within 0.05 eV. The rest moved by a median of 24%, and three several-fold, mostly as the defect began in another form. At the full cutoff and with opposite finite differences, 12 hops' r²SCAN prefactors moved by 0.08 of a decade (root mean square; 20%), but the harmonic approximation itself wasn't tested. Converged again in cells eight times as large, in r²SCAN at the lower cutoff, 61 barriers moved by 0.10 eV (root mean square; 12% of their mean), and most where the defect rearranges the film widely. Nine more had saddles whose filled level lay over r²SCAN's conduction edge or within 0.3 eV of it, and at least four of those ionised. Even with their electrons kept at the defect, the nine fell by 25% on average (17% in HSE06 at those structures), and two by over 75%. ", "lab_check": "Nothing that this method gives for defects in this film has been checked against measurements. Against six measured amorphous oxides with Sn or Mg, HSE06's gaps were on average 31% too narrow, and HISS's and DD-PBE0's 12 and 15% off (root mean squares). What follows is of the same method in oxides of In, Ga and Zn alone. We found no measurement of single hops in a film, or of H⁻'s, so only H⁺'s long-range diffusion was tested. For H⁺ in crystalline In₂O₃, HSE06's diffusivity at 450 °C was 6 times the measured one, within our bar of 30 times, but its activation energy was 44% (0.21 eV) too high, which misses our bar of 25%. In amorphous InGaZnO₄, HSE06's diffusivity (a geometric mean of eight cells) was off from four measured ones by a factor of 12 (from the logarithms' root mean square), within the bar of 30, being about 12 times too low at 100 °C and 19 times too high at 400. Its activation energy was 54% (0.44 eV) over the slope through those four, which misses the bar of 25%, and the other methods' were 46 to 68% over. The search was widened after the first comparison, in which HSE06 had a factor of 14 and 61%. The four are from one study, by way of a later paper's figure, of films rich in H whose ratio we took to be 1:1:1, and don't lie on one line: deuterium's slope up to 200 °C is 0.89 eV, and H's from 300 °C is 1.29. In crystalline ZnO, where we set no bar as measured slopes disagree, HSE06's diffusivity at 300 °C was about 85 times two measured ones, which traps may lower. Models of films' anneals and transistors' drift that were built on like calculations have missed their tests against measurements.", "cell": {"atoms": "In30 Sn10 Zn20 O85", "side_Å": 12.29, "film's_density_g/cm³": 6.55}, "site": "cell 2, site 88, an O that was chosen at random, apart from its cell's others", "charges": [{"charge": "+1", "start": {"hydrogen_is": "a hydroxyl", "hydrogen": [{"nearest_O_Å": 1.01, "next_O_Å": 1.6, "between_those_O_Å": 2.59, "nearest_O's_metals": "Sn at 2.06 Å (5 O), In at 2.20 Å (6 O)", "Bader_charge_e": 0.63}]}, "search": "32 relaxations at neighbouring places, 22 NEBs and 20 saddles", "hops": [{"hop": "the proton moves to another O", "saddles_on_the_way": 2, "H_moves_Å": [1.56], "film's_change": {"furthest_move": "O by 1.05 Å", "move_over_0.5_Å": "4 O and 1 Sn", "bonds_broken": "2 In–O, 1 Sn–O and 1 Zn–O", "bonds_made": "3 Zn–O"}, "saddle": {"its_unstable_mode_moves_most": "H", "hydrogen": [{"nearest_O_Å": 1.214, "next_O_Å": 1.26, "between_those_O_Å": 2.47, "nearest_O's_metals": "Zn at 1.90 Å (4 O), Sn at 2.04 Å (5 O), In at 2.53 Å (6 O)", "Bader_charge_e": 0.61}], "atoms_within_3.5_Å_of_the_moving_H_xyz": "H 0.00 0.00 0.00; O -0.25 1.13 0.38; O 0.39 -1.12 -0.43; Zn 1.08 1.77 -0.81; O -2.31 -0.52 -0.59; Zn -1.14 -2.15 0.44; Sn -2.15 1.47 -0.29; In 2.45 -1.19 0.28; O 0.95 0.71 -2.49; O 2.79 1.01 -0.32; Sn 0.78 -1.39 -2.55; O -2.13 0.26 2.12; O 2.35 -0.62 2.23; In -1.14 2.07 2.55; O -1.75 2.10 -2.17", "imaginary_wavenumber_cm⁻¹": 948}, "end": {"hydrogen_is": "a hydroxyl", "hydrogen": [{"nearest_O_Å": 0.985, "next_O_Å": 1.95, "between_those_O_Å": 2.84, "nearest_O's_metals": "Zn at 1.93 Å (4 O), Sn at 2.10 Å (5 O), In at 2.48 Å (6 O)", "Bader_charge_e": 0.61}]}, "end_over_the_start_eV": {"r²SCAN": 0.6, "HSE06": 0.58, "DD-PBE0": 0.58, "HISS": 0.6, "HSE06, relaxed": 0.57}, "barrier_eV": {"r²SCAN": 0.75, "HSE06": 0.77, "DD-PBE0": 0.78, "HISS": 0.88, "HSE06, relaxed": 0.77}, "barrier's_range_across_methods": {"eV": 0.13, "percent_of_their_mean": 16}, "zero-point_change_eV": -0.14, "rates": {"100 °C": {"prefactor_THz": 3500.0, "log10_of_the_rate_per_second": {"r²SCAN": 5.4, "HSE06": 5.1, "DD-PBE0": 5.0, "HISS": 3.6, "HSE06, relaxed": 5.2}, "range_in_decades": 1.7, "H's_rate_over_D's": 2.4}, "250 °C": {"prefactor_THz": 1400.0, "log10_of_the_rate_per_second": {"r²SCAN": 7.9, "HSE06": 7.7, "DD-PBE0": 7.7, "HISS": 6.6, "HSE06, relaxed": 7.8}, "range_in_decades": 1.2, "H's_rate_over_D's": 2.0}, "400 °C": {"prefactor_THz": 890.0, "log10_of_the_rate_per_second": {"r²SCAN": 9.3, "HSE06": 9.2, "DD-PBE0": 9.1, "HISS": 8.3, "HSE06, relaxed": 9.2}, "range_in_decades": 1.0, "H's_rate_over_D's": 1.8}}}, {"hop": "the proton moves to another O", "saddles_on_the_way": 2, "at_the_highest": "H turns on its O", "H_moves_Å": [2.41], "film's_change": {"furthest_move": "Zn by 1.06 Å", "move_over_0.5_Å": "1 Zn and 1 O", "bonds_broken": "1 In–O and 1 Zn–O", "bonds_made": "3 Zn–O"}, "saddle": {"its_unstable_mode_moves_most": "H", "hydrogen": [{"nearest_O_Å": 0.964, "next_O_Å": 2.1, "between_those_O_Å": 2.75, "nearest_O's_metals": "Sn at 2.09 Å (6 O), In at 2.15 Å (6 O)", "Bader_charge_e": 0.58}], "atoms_within_3.5_Å_of_the_moving_H_xyz": "H 0.00 0.00 0.00; O 0.89 0.35 -0.14; O -1.72 1.22 0.05; Zn -1.18 -0.03 1.80; Sn 1.25 0.06 -2.18; O -0.37 -2.51 -0.42; O -0.74 -0.24 -2.51; In 2.82 0.23 0.81; O 2.14 -1.94 1.09; O -0.01 -0.96 3.00; In -2.49 0.72 -1.88; Zn -1.31 -2.10 -2.05; O 1.31 2.21 -2.03; Zn 1.34 3.05 -0.25; O -2.76 -1.10 1.55; O 1.67 -1.96 -2.23; O 3.16 0.19 -1.46", "imaginary_wavenumber_cm⁻¹": 602}, "end": {"hydrogen_is": "a hydroxyl", "hydrogen": [{"nearest_O_Å": 0.995, "next_O_Å": 1.75, "between_those_O_Å": 2.71, "nearest_O's_metals": "Sn at 2.20 Å (6 O), Zn at 2.22 Å (5 O), In at 2.23 Å (6 O)", "Bader_charge_e": 0.6}]}, "end_over_the_start_eV": {"r²SCAN": 0.33, "HSE06": 0.34, "DD-PBE0": 0.35, "HISS": 0.4, "HSE06, relaxed": 0.35}, "barrier_eV": {"r²SCAN": 0.8, "HSE06": 0.82, "DD-PBE0": 0.82, "HISS": 0.83, "HSE06, relaxed": 0.83}, "barrier's_range_across_methods": {"eV": 0.03, "percent_of_their_mean": 4}, "zero-point_change_eV": -0.03, "rates": {"100 °C": {"prefactor_THz": 26.0, "log10_of_the_rate_per_second": {"r²SCAN": 2.6, "HSE06": 2.3, "DD-PBE0": 2.3, "HISS": 2.2, "HSE06, relaxed": 2.2}, "range_in_decades": 0.4, "H's_rate_over_D's": 1.4}, "250 °C": {"prefactor_THz": 25.0, "log10_of_the_rate_per_second": {"r²SCAN": 5.7, "HSE06": 5.5, "DD-PBE0": 5.5, "HISS": 5.4, "HSE06, relaxed": 5.4}, "range_in_decades": 0.3, "H's_rate_over_D's": 1.3}, "400 °C": {"prefactor_THz": 27.0, "log10_of_the_rate_per_second": {"r²SCAN": 7.4, "HSE06": 7.3, "DD-PBE0": 7.3, "HISS": 7.2, "HSE06, relaxed": 7.2}, "range_in_decades": 0.2, "H's_rate_over_D's": 1.3}}}, {"hop": "the proton moves to another O", "saddles_on_the_way": 1, "H_moves_Å": [2.82], "film's_change": {"furthest_move": "O by 0.53 Å", "move_over_0.5_Å": "1 O", "bonds_broken": "1 In–O", "bonds_made": "2 Zn–O"}, "saddle": {"its_unstable_mode_moves_most": "H", "hydrogen": [{"nearest_O_Å": 1.209, "next_O_Å": 1.26, "between_those_O_Å": 2.42, "nearest_O's_metals": "Sn at 2.04 Å (5 O), In at 2.23 Å (5 O), Zn at 2.44 Å (6 O)", "Bader_charge_e": 0.6}], "atoms_within_3.5_Å_of_the_moving_H_xyz": "H 0.00 0.00 0.00; O -0.21 0.03 -1.19; O -0.17 0.21 1.23; Zn -1.92 -0.55 0.44; Sn -0.59 2.04 -1.11; Zn 0.75 -2.34 -0.22; O -1.23 -2.53 0.14; O -2.45 1.30 -0.50; O 1.39 2.44 -0.32; O 2.18 -1.37 -1.18; In 0.56 2.19 1.82; Zn -0.82 -0.08 3.09; O -0.96 3.07 0.62; In -1.12 -0.74 -3.07; O 1.37 -2.61 1.70; Zn 2.69 1.56 -1.43", "imaginary_wavenumber_cm⁻¹": 1102}, "end": {"hydrogen_is": "a hydroxyl", "hydrogen": [{"nearest_O_Å": 0.974, "next_O_Å": 2.08, "between_those_O_Å": 3.01, "nearest_O's_metals": "Zn at 1.98 Å (4 O), Zn at 2.11 Å (6 O), In at 2.27 Å (6 O)", "Bader_charge_e": 0.58}]}, "end_over_the_start_eV": {"r²SCAN": 0.19, "HSE06": 0.19, "DD-PBE0": 0.19, "HISS": 0.2, "HSE06, relaxed": 0.19}, "barrier_eV": {"r²SCAN": 0.97, "HSE06": 0.99, "DD-PBE0": 1.0, "HISS": 1.11, "HSE06, relaxed": 0.99}, "barrier's_range_across_methods": {"eV": 0.13, "percent_of_their_mean": 13}, "zero-point_change_eV": -0.14, "rates": {"100 °C": {"prefactor_THz": 1400.0, "log10_of_the_rate_per_second": {"r²SCAN": 2.0, "HSE06": 1.8, "DD-PBE0": 1.6, "HISS": 0.2, "HSE06, relaxed": 1.8}, "range_in_decades": 1.8, "H's_rate_over_D's": 5.2}, "250 °C": {"prefactor_THz": 330.0, "log10_of_the_rate_per_second": {"r²SCAN": 5.1, "HSE06": 5.0, "DD-PBE0": 4.9, "HISS": 3.9, "HSE06, relaxed": 5.0}, "range_in_decades": 1.3, "H's_rate_over_D's": 2.9}, "400 °C": {"prefactor_THz": 170.0, "log10_of_the_rate_per_second": {"r²SCAN": 6.9, "HSE06": 6.8, "DD-PBE0": 6.7, "HISS": 6.0, "HSE06, relaxed": 6.8}, "range_in_decades": 1.0, "H's_rate_over_D's": 2.3}}}], "notes": ["It also shifts to and from a neighbouring place, over less than 0.2 eV and with too low a barrier back to count as a hop."]}, {"charge": "−1", "start": {"hydrogen_is": "H on metal", "hydrogen": [{"nearest_O_Å": 2.365, "its_metals": "Zn at 1.65 Å (4 O), Sn at 1.76 Å (4 O)", "Bader_charge_e": -0.41}]}, "search": "22 relaxations at neighbouring places, 18 NEBs and 26 saddles", "ionising": "It can give electrons to the conduction band, as it becomes a hydroxyl. In r²SCAN the lowest such way found has its top 0.89 eV over the start. That is only an upper bound, and has no rate, since the band lies well over its true edge at this k-point.", "hops": [{"hop": "H moves among the metals", "saddles_on_the_way": 1, "H_moves_Å": [2.58], "film's_change": {"furthest_move": "O by 1.32 Å", "move_over_0.5_Å": "4 O", "bonds_broken": "1 In–O, 1 Sn–O and 2 Zn–O", "bonds_made": "1 In–O, 1 Sn–O and 1 Zn–O"}, "saddle": {"its_unstable_mode_moves_most": "H", "hydrogen": [{"nearest_O_Å": 2.306, "its_metals": "Sn at 1.70 Å (4 O), Zn at 2.09 Å (4 O)", "Bader_charge_e": -0.29}], "atoms_within_3.5_Å_of_the_moving_H_xyz": "H 0.00 0.00 0.00; Sn -1.20 -0.79 0.91; Zn 2.00 -0.57 0.21; O -0.99 -0.74 -1.95; O 1.43 0.20 1.90; O -1.54 0.83 2.24; O 1.96 -1.49 -1.57; O 2.61 1.39 -0.10; O -1.31 -2.72 0.31; In 0.79 -0.52 -3.01; Sn 1.96 2.15 1.62; O -0.92 -1.77 2.74; O -1.15 3.20 -0.19; O 1.21 1.59 -2.79; O -3.20 -0.90 1.08", "imaginary_wavenumber_cm⁻¹": 84}, "end": {"hydrogen_is": "H on metal", "hydrogen": [{"nearest_O_Å": 2.349, "its_metals": "Sn at 1.71 Å (5 O)", "Bader_charge_e": -0.33}]}, "end_over_the_start_eV": {"r²SCAN": 0.09, "HSE06": -0.01, "DD-PBE0": -0.02, "HISS": -0.14, "HSE06, relaxed": -0.01}, "barrier_eV": {"r²SCAN": 0.31, "HSE06": 0.2, "DD-PBE0": 0.2, "HISS": 0.11, "HSE06, relaxed": 0.22}, "barrier's_range_across_methods": {"eV": 0.2, "percent_of_their_mean": 97}, "zero-point_change_eV": 0.02, "rates": {"100 °C": {"prefactor_THz": 0.32, "log10_of_the_rate_per_second": {"r²SCAN": 7.3, "HSE06": 8.7, "DD-PBE0": 8.8, "HISS": 10.1, "HSE06, relaxed": 8.6}, "range_in_decades": 2.7, "H's_rate_over_D's": 1.2}, "250 °C": {"prefactor_THz": 0.33, "log10_of_the_rate_per_second": {"r²SCAN": 8.5, "HSE06": 9.5, "DD-PBE0": 9.6, "HISS": 10.5, "HSE06, relaxed": 9.4}, "range_in_decades": 1.9, "H's_rate_over_D's": 1.2}, "400 °C": {"prefactor_THz": 0.33, "log10_of_the_rate_per_second": {"r²SCAN": 9.2, "HSE06": 10.0, "DD-PBE0": 10.0, "HSE06, relaxed": 9.9}, "range_in_decades": 0.8, "H's_rate_over_D's": 1.1}}, "notes": ["No rate is given where the highest saddle counted, with its zero-point energy, is under 2kT, or where it would pass kT/h, as the theory then fails."]}, {"hop": "from H on metal to a hydroxyl", "saddles_on_the_way": 1, "H_moves_Å": [1.42], "film's_change": {"furthest_move": "O by 0.76 Å", "move_over_0.5_Å": "3 O", "bonds_broken": "1 Zn–O", "bonds_made": "1 In–O and 1 Zn–O"}, "saddle": {"its_unstable_mode_moves_most": "H", "hydrogen": [{"nearest_O_Å": 1.416, "next_O_Å": 2.55, "between_those_O_Å": 3.17, "nearest_O's_metals": "Zn at 1.99 Å (4 O), Sn at 2.07 Å (5 O), In at 2.26 Å (6 O)", "its_metals": "Sn at 1.80 Å (4 O), Zn at 1.93 Å (4 O)", "Bader_charge_e": -0.03}], "atoms_within_3.5_Å_of_the_moving_H_xyz": "H 0.00 0.00 0.00; O 1.07 0.33 0.87; Sn -1.61 -0.58 -0.54; Zn 1.68 -0.43 -0.86; In -0.57 0.12 2.42; O -2.02 0.98 1.21; Sn 1.54 2.33 0.60; O 2.14 1.54 -1.14; O -1.38 -1.80 1.86; O -1.42 -0.25 -2.62; O -1.73 -2.60 -0.78; O 0.26 2.33 2.23; O 1.49 -1.35 -2.60", "imaginary_wavenumber_cm⁻¹": 665}, "end": {"hydrogen_is": "a hydroxyl", "hydrogen": [{"nearest_O_Å": 0.994, "next_O_Å": 2.44, "between_those_O_Å": 3.07, "nearest_O's_metals": "Zn at 1.99 Å (4 O), Sn at 2.17 Å (5 O), In at 2.35 Å (6 O)", "Bader_charge_e": 0.49}], "trapped_electrons": {"of_the_highest_filled_level": "Sn with 4 O has 20% (and gains 0.95 e)"}}, "end_over_the_start_eV": {"r²SCAN": 0.15, "HSE06": 0.05, "DD-PBE0": 0.06, "HISS": 0.19, "HSE06, relaxed": 0.05}, "barrier_eV": {"r²SCAN": 0.62, "HSE06": 0.59, "DD-PBE0": 0.6, "HISS": 0.71, "HSE06, relaxed": 0.59}, "barrier's_range_across_methods": {"eV": 0.12, "percent_of_their_mean": 20}, "zero-point_change_eV": -0.07, "rates": {"100 °C": {"prefactor_THz": 260.0, "log10_of_the_rate_per_second": {"HSE06": 6.4, "DD-PBE0": 6.3, "HISS": 4.8, "HSE06, relaxed": 6.5}, "range_in_decades": 1.7, "H's_rate_over_D's": 2.3}, "250 °C": {"prefactor_THz": 140.0, "log10_of_the_rate_per_second": {"HSE06": 8.5, "DD-PBE0": 8.4, "HISS": 7.3, "HSE06, relaxed": 8.5}, "range_in_decades": 1.2, "H's_rate_over_D's": 1.8}, "400 °C": {"prefactor_THz": 110.0, "log10_of_the_rate_per_second": {"HSE06": 9.6, "DD-PBE0": 9.5, "HISS": 8.7, "HSE06, relaxed": 9.6}, "range_in_decades": 0.9, "H's_rate_over_D's": 1.6}}, "notes": ["At the saddle, in r²SCAN, the highest filled level lies over the conduction edge or within 0.3 eV of it, so in a larger cell the band may take its electrons.", "At the end, in r²SCAN, the highest filled level lies over the conduction edge or within 0.3 eV of it, so in a larger cell the band may take its electrons."]}]}], "note_on_the_runs": "A run of rough relaxations has up to four, with the time of all and the steps of the longest.", "run_times": ["rough r²SCAN relaxations of a search, in our DFT code, 15 runs (146 atoms): 112 to 1,439 s each on 4 vCPUs (AMD EPYC, Intel Xeon).", "rough r²SCAN bands, with their saddles and descents, in our DFT code, 40 runs (146 atoms): 213 to 3,834 s each on 4 vCPUs (AMD EPYC, Intel Xeon).", "r²SCAN saddle search and single point, in our DFT code, 6 runs (146 atoms): 144 to 840 s each on 8 vCPUs (AMD EPYC, Intel Xeon).", "single points in HSE06, DD-PBE0, HISS, with the search for lower states, in our DFT code (146 atoms): 1,286 s on 16 vCPUs (Intel Xeon).", "HSE06 saddle search and single point, in our DFT code (146 atoms): 660 s on 16 vCPUs (AMD EPYC).", "r²SCAN relaxation and single point, in our DFT code, 5 runs (146 atoms): 128 to 695 s each on 8 vCPUs (AMD EPYC, Intel Xeon).", "single points in HSE06, DD-PBE0, HISS, with the search for lower states, in our DFT code, 9 runs (146 atoms): 38 to 63 s each on one H100.", "HSE06 relaxation and single point, in our DFT code, 5 runs (146 atoms): 23 to 29 s each on one H100.", "the whole cell's rough r²SCAN force constants, by finite differences, in our DFT code, 7 runs (146 atoms): 147 to 194 s each on one H100.", "HSE06 saddle search and single point, in our DFT code, 4 runs (146 atoms): 30 to 70 s each on one H100."]}